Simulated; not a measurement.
{"formula": "LiHg2IO6", "space_group": "R-3", "property": "orbital make-up of the electronic states", "method": {"name": "r²SCAN, with Löwdin's projections of the states", "program": "our DFT code", "known_error": "In our tests on 61 crystals, our DFT code and VASP agreed within 0.05 eV on a centre and 1 point on a share nine times in ten, but another choice of orbitals often changes a share by 10 to 60% of itself, and typically moves a centre by 0.1 eV, or by 0.3 for an early metal's d and 0.7 for a metal's p."}, "notes": ["Our DFT code projects the states on free atoms' orbitals, made orthogonal by Löwdin's method, and our own script averages over energy, so counts and shares are approximate.", "A shell's centre is the mean energy of the middle 80% of its filled states, over all its element's atoms, and its marks are the means around their 10% and 90% points. Its count includes its share of the bonds, so a formally empty shell has one too.", "What a shell has below the lowest energy that is counted, as in the 2s bands of N, O and F, is left out, so its count can be short.", "Energies are from the valence-band top, and states are counted down to −12 eV, or −17 for Hg 5d. A shell may have gaps between its marks, so its centre is a mean and needn't be a level. Weight in a distant band can pull a mark far out, and the centre too.", "The shares of the highest filled and the lowest empty state are means over any states that are degenerate with them. Those within 0.3 eV can differ, since a flatter band nearby can outweigh that state.", "These states are calculated without spin–orbit coupling, which would split Hg 5d and I 5p.", "The remaining notes are on the crystal's structure and ground state.", "The gap in r²SCAN is typically 20 to 30% too narrow, by our tests."], "caution": "Some of these results are doubtful; see the notes after them.", "structure": {"cell": {"a": 5.523, "c": 13.761}, "sites": [["Li", "3a", 0, 0, 0], ["Hg", "6c", 0, 0, 0.2506], ["I", "3b", 0, 0, 0.5], ["O", "18f", 0.0301, 0.418, 0.2462]], "relaxed_in": "r²SCAN", "starting_structure": "a calculated one from the Alexandria database"}, "values": {"filled_shells": {"Hg 5d": {"electrons_per_atom": 9.9, "centre_eV": -4.81, "lower_mark_eV": -6.0, "upper_mark_eV": -2.4}, "I 5p": {"electrons_per_atom": 1.4, "centre_eV": -6.34, "lower_mark_eV": -7.1, "upper_mark_eV": -4.0}, "O 2p": {"electrons_per_atom": 5.0, "centre_eV": -2.62, "lower_mark_eV": -6.4, "upper_mark_eV": -0.5}}, "shares_within_0.3_eV_of_the_valence_band_top_percent": {"O 2p": 89, "Hg 5d": 10, "the rest": 1}, "shares_within_0.3_eV_of_the_conduction_band_bottom_percent": {"O 2p": 31, "Hg 5d": 2, "the rest": 67}, "shares_of_the_highest_filled_state_percent": {"O 2p": 89, "Hg 5d": 10, "the rest": 1}, "shares_of_the_lowest_empty_state_percent": {"O 2p": 29, "Hg 5d": 2, "the rest": 70}}, "ground_state": {"method": "r²SCAN", "program": "our DFT code", "energy_above_hull_meV_per_atom": 0, "magnetic_order": "none"}, "notes_on_the_results": {"notes": ["The rest of the states lies in shells that aren't named, such as most elements' outer s, or in no orbital, as between the atoms. At the conduction-band bottom it is so large that the named shells are a poor description. Most metals' empty p shells aren't projected on, so their neighbours' counts and shares take in part of that weight."]}, "run_times": {"this_property": ["Our DFT code, r²SCAN single point with density of states (10 atoms, 6×6×6 k-mesh, 12×12×12 k-mesh for the density of states): 15 s on 16 vCPUs (Intel Xeon)."]}}